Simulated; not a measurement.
{"formula": "BaO2", "space_group": "P2_1/c", "property": "large polarons", "method": {"name": "r²SCAN, by Fröhlich's model and Feynman's solution of it, from the band masses, the Born charges and the vibrations at Γ", "program": "dft", "known_error": "In our tests on six simple semiconductors and halides, the electrons' coupling lay within 20% of the value that follows from measurements in five (listed by Devreese, arXiv:cond-mat/0004497) and was half of it in CuCl (whose measured phonon we took from memory), and holes, edges of d or f bands and compounds of Pb, Bi or Po weren't tested."}, "notes": ["Masses are in electron masses, at the polar phonons' energy from each band edge, and α is the Fröhlich coupling. The model leaves out short-range forces, which can trap a carrier whatever its α.", "Here k is in the reciprocal vectors of the cell that is given.", "The remaining notes are on the crystal's structure and ground state.", "A real form can lie above another if it is made at high pressure or temperature. DFT can also misrank two forms, as r²SCAN puts rutile above anatase, and hcp Co above bcc.", "The gap in r²SCAN is typically 20 to 30% too narrow, by our tests."], "caution": "Some of these results are doubtful; see the notes after them.", "values": {"electron_frohlich_coupling": null, "electron_polaron_binding_meV": null, "electron_polaron_mass_m_e": null, "hole_frohlich_coupling": 10.2, "hole_polaron_binding_meV": null, "hole_polaron_mass_m_e": null, "mean_longitudinal_polar_phonon_meV": 41}, "structure": {"cell": {"a": 7.856, "b": 7.667, "c": 8.133, "beta": 120.23}, "sites": [["Ba", "4e", 0.0042, 0.1425, 0.1869], ["Ba", "4e", 0.4595, 0.5062, 0.2303], ["O", "4e", 0.2255, 0.692, 0.6939], ["O", "4e", 0.2379, 0.2086, 0.0363], ["O", "4e", 0.2779, 0.1114, 0.9017], ["O", "4e", 0.2784, 0.611, 0.8789]], "relaxed_in": "r²SCAN", "starting_structure": "a calculated one from the Materials Project"}, "ground_state": {"method": "r²SCAN", "program": "dft", "energy_above_hull_meV_per_atom": 73, "magnetic_order": "none"}, "notes_on_the_results": {"notes": ["ε∞ is 3.37 and ε₀ is 11.5, and 1/ε∞ − 1/ε₀, as a mean over directions, is 0.209. The longitudinal polar modes that screen most lie between 36 and 45 meV.", "Electrons, at the zone-boundary point k = (0.5, 0, 0): the conductivity mass is 2.0, and α uses ⟨√m⟩² = 2.7. Summed over the polar modes, α is 6.40, and with a mean phonon of 41 meV the length √(ħ/2mω) is 5.8 Å. The polaron is bound by 297 meV, and its mass is 31. With the band's anisotropy, the coupling is taken to add to the polaron's mass as α = 7.08 would in a round band. By direction and band, the masses run from about 1.3 to 17 or more, so one mass stands for them only roughly. The polaron's binding and mass are unsure, since so strongly coupled a carrier may well trap itself and hop, which a large polaron's model doesn't describe. None of these numbers for the electrons counts as a value, since in r²SCAN another valley at Γ, or a flat stretch of the band, lies within 0.05 eV of their edge, and the model leaves that out.", "Holes, at Γ: the conductivity mass is 6.7, and α uses ⟨√m⟩² = 7.2. Summed over the polar modes, α is 10.22, and with a mean phonon of 41 meV the length √(ħ/2mω) is 3.6 Å. The polaron is bound by 571 meV, and its mass is 1100. The polaron's binding and mass count as no value, since so strongly coupled a carrier may well trap itself and hop, which a large polaron's model doesn't describe.", "The remaining notes are on the crystal's structure and ground state.", "The crystal lies 73 meV per atom above another structure of this formula, a measured one (COD 9013413) in space group I4/mmm."]}, "run_times": {"this_property": ["r²SCAN DFPT Γ-point phonons, permittivity and Born charges with their ground state (24 atoms, 3×3×3 k-mesh, further k-points of its own for the field's response): 48 s on 16 vCPUs (Intel Xeon).", "r²SCAN single point with band energies, 2 runs (24 atoms, 3×3×3 k-mesh, bands at 105 k-points): 19 to 23 s each on 16 vCPUs (Intel Xeon).", "r²SCAN single point with band energies, 2 runs (24 atoms, 3×3×3 k-mesh, bands at 5 k-points): 19 to 21 s each on 4 vCPUs (Intel Xeon).", "Together these used 27 vCPU-minutes."]}}